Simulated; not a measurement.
{"material": "C2/m TaSb₂(001) on Cmcm Fe₃Al₂Si₄(010)", "family": "joints between two conductors", "design": {"substrate": "Fe3Al2Si4", "film": "TaSb2", "fit": 1}, "method": "One abrupt interface between two stoichiometric slabs in vacuum, at 0 K, with the film strained to the substrate. Indices are on the axes of each space group's standard setting. Each crystal was relaxed beforehand in r²SCAN+rVV10 in VASP. The learned potential PET-MAD ranked its faces and endings, and with D3 chose the arrangement, and but for magnetic metals and some other magnets set the film's thinning and inner displacements and each slab's far face, which DFT holds as they are. r²SCAN+rVV10 in our DFT code (PAW, 480 eV, dipole correction) relaxed up to 6 Å on each side of the interface, and the same atoms of each slab alone, for up to three pairs of endings. The values are those of the pair with the highest work of separation less the cost of its two cuts, which is the potential's less what the bare slabs gain in DFT.", "check_against_measurements": {"summary": "The works were compared with published values for 30 pairs. The 6 pairs of solid elements, whose values rest on estimated surface energies, were 0.27 J/m² off (root mean square), but the 24 of a metal on a carbide, nitride or boride, mostly measured as liquid drops and then raised by 28% (the median by which the solid metals' calculated surface energies exceed their liquids' measured surface tensions), were 1.3 J/m² too high on average, and their differences hardly beat predicting none (1.15 against 1.26 J/m²). The work functions of 41 faces, nearly all of elements, were 0.31 eV off, and 0.11 eV too low on average. Works between other compounds, and the distance, are unchecked. About a fifth of the library was added after this comparison: most of its magnets, ordered alloys and semimetals, every crystal of over 24 atoms, and those with Pr, Nd or a noble gas.", "properties": {"work of separation": {"bar": "missed, with an error in a change of 1.18 J/m², against a bar of 0.45 and 1.44 for predicting no change", "least_change_taken_as_resolved": "1.45 J/m²"}, "contact potential": {"bar": "missed, with an error in a change of 0.41 eV, against a bar of 0.30 and 0.82 for predicting no change", "least_change_taken_as_resolved": "0.45 eV"}}}, "warnings": ["Nothing tests how far the two crystals would react in time, or whether this interface could be grown. Other faces, endings or oxygen contents can give very different values."], "caution": "Some of these results are doubtful; see the notes after them.", "substrate": {"formula": "Fe3Al2Si4", "space_group": "Cmcm", "lattice_lengths_A": [3.621, 12.104, 9.961], "face": "(010)", "cells_in_the_ending": 1, "outer_planes_before_relaxing": "Al₂Si, Fe₃ at 1.2 Å, Si₂ at 1.6 Å, Si₂ at 2.5 Å", "on_the_relaxed_bare_face": "each element's outermost atom lies at a depth of 0.0 Å for Si, 0.2 Å for Al and 1.2 Å for Fe", "bare_work_function_eV": 3.93}, "film": {"formula": "TaSb2", "space_group": "C2/m", "lattice_lengths_A": [10.245, 3.672, 8.328], "face": "(001)", "cells_in_the_ending": 1, "outer_planes_before_relaxing": "Ta, Sb at 0.6 Å, Sb at 2.2 Å, Ta at 2.7 Å", "on_the_relaxed_bare_face": "each element's outermost atom lies at a depth of 0.0 Å for Sb and 0.1 Å for Ta", "note": "The lattice lengths are the unstrained crystal's, and the bare levels the strained film's.", "bare_work_function_eV": 3.73}, "fit": "2 cells of TaSb₂(001) on 1 of Fe₃Al₂Si₄(010), with [010] along [100], in 36.1 Å² and 60 atoms; the film is strained by −1.4% and −2.8% in the plane and +1.4% along its normal", "values": {"work_of_separation_J_per_m2": 3.68, "shortest_distance_across_A": 2.52, "contact_potential_eV": -0.2}, "standard_errors": {}, "definitions": {"work_of_separation_J_per_m2": "The energy to part the interface into two relaxed slabs, with the film still strained.", "shortest_distance_across_A": "The shortest distance between an atom of the substrate and one of the film.", "contact_potential_eV": "The film's work function less the substrate's, on the bare faces that join."}, "search": ["the learned potential PET-MAD, with D3's dispersion, relaxed 72 placings of 9 pairs of endings, and has a work of separation of 3.97 J/m² for this one", "Fe₃Al₂Si₄ ends, before relaxing and in one cell of its face, in Al₂Si, Fe₃ at 1.2 Å, Si₂ at 1.6 Å, Si₂ at 2.5 Å", "TaSb₂ ends, before relaxing and in one cell of its face, in Ta, Sb at 0.6 Å, Sb at 2.2 Å, Ta at 2.7 Å"], "other_endings": ["in the same DFT with Fe₃Al₂Si₄ ending in Al₂, Fe₃ at 1.1 Å, Si₂ at 1.5 Å, Si₂ at 2.3 Å, which ranks 0.65 J/m² behind: contact potential −0.34 eV and work of separation 3.18 J/m², with a bare work function of 4.08 eV for Fe₃Al₂Si₄ and Ta–Fe nearest across (its joined cell's furthest atom, of Si, moved 0.47 Å)", "in the same DFT with Fe₃Al₂Si₄ ending in Si, Al₂Si at 1.2 Å, Fe₃ at 2.4 Å, Si₂ at 2.7 Å, which ranks 0.83 J/m² behind: contact potential −1.42 eV and work of separation 2.96 J/m², with a bare work function of 5.15 eV for Fe₃Al₂Si₄ and Ta–Si nearest across (its joined cell's furthest atom, of Si, moved 0.57 Å)"], "bonding": "shortest distance across 2.52 Å (Ta–Si, the film's atom first); contacts within 1.17 times their covalent radii and 0.7 Å of both atoms' shortest: Ta–Si 5.5 per nm² at 2.52 Å, Sb–Al 2.8 per nm² at 2.70 Å, Ta–Al 11.1 per nm² at 2.86–2.87 Å, Ta–Fe 8.3 per nm² at 2.89–3.18 Å", "structure": {"cell_A": [[3.621, 0.0, 0.0], [0.0, 9.961, 0.0], [0.0, 0.0, 38.4]], "symbols": "Si Al Al Fe Fe Fe Si Si Si Si Si Si Fe Fe Fe Al Al Si Si Al Al Fe Fe Fe Si Si Si Si Si Si Fe Fe Fe Al Al Si Sb Sb Ta Sb Sb Ta Sb Sb Ta Sb Sb Ta Sb Sb Ta Sb Sb Ta Sb Sb Ta Sb Sb Ta", "substrate_atoms": 36, "positions_from_the_learned_potential_A": [[3.62, 7.47, 6.57], [1.81, 1.13, 6.72], [1.81, 3.85, 6.71], [0.0, 2.49, 7.75], [1.81, 6.24, 7.79], [1.81, 8.71, 7.79], [3.62, 4.85, 8.08], [3.62, 0.14, 8.08], [3.62, 7.48, 8.89], [1.81, 2.49, 9.11], [1.81, 5.12, 9.8], [1.81, 9.82, 9.8], [3.62, 3.74, 10.17], [3.62, 1.25, 10.17], [1.81, 7.47, 10.22], [3.62, 8.88, 11.29], [3.62, 6.06, 11.29], [1.81, 2.49, 11.44], [1.81, 7.46, 12.53], [0.0, 1.08, 12.66], [3.62, 3.9, 12.67], [1.81, 2.5, 13.74], [3.62, 6.26, 13.78], [3.62, 8.72, 13.79], [1.81, 4.88, 14.14], [1.81, 0.14, 14.17], [1.81, 7.53, 14.89], [3.62, 2.39, 15.05], [0.0, 5.15, 15.84], [0.0, 9.81, 15.89], [1.81, 3.73, 16.14], [1.81, 1.3, 16.18], [0.0, 7.49, 16.25], [1.81, 8.96, 17.49], [1.81, 6.2, 17.23], [0.0, 2.88, 17.32], [1.81, 6.07, 31.83], [0.0, 3.95, 31.09], [1.81, 4.92, 29.09], [1.81, 2.09, 28.56], [0.0, 4.23, 26.92], [1.81, 6.39, 26.33], [1.81, 2.28, 24.34], [1.81, 4.95, 23.81], [3.62, 5.84, 21.81], [3.62, 2.99, 21.25], [1.81, 5.09, 19.67], [1.81, 2.3, 18.99], [0.0, 1.09, 31.83], [1.81, 8.93, 31.09], [0.0, 9.9, 29.09], [3.62, 7.07, 28.56], [1.81, 9.21, 26.92], [0.0, 1.41, 26.33], [3.62, 7.27, 24.34], [3.62, 9.93, 23.81], [1.81, 0.86, 21.83], [1.81, 7.99, 21.26], [0.0, 0.17, 19.65], [3.62, 7.36, 19.05]], "relaxed_positions_A": [[3.62, 7.47, 6.57], [1.81, 1.13, 6.72], [1.81, 3.85, 6.71], [0.0, 2.49, 7.75], [1.81, 6.24, 7.79], [1.81, 8.71, 7.79], [3.62, 4.85, 8.08], [3.62, 0.14, 8.08], [3.62, 7.48, 8.89], [1.81, 2.49, 9.11], [1.81, 5.12, 9.8], [1.81, 9.82, 9.8], [3.62, 3.74, 10.17], [3.62, 1.25, 10.17], [1.81, 7.47, 10.22], [3.62, 8.88, 11.29], [3.62, 6.06, 11.29], [1.81, 2.49, 11.44], [1.81, 7.47, 12.54], [-0.0, 1.08, 12.68], [3.62, 3.89, 12.69], [1.81, 2.49, 13.76], [3.62, 6.24, 13.81], [3.62, 8.72, 13.83], [1.81, 4.85, 14.18], [1.81, 0.16, 14.22], [1.81, 7.52, 14.92], [3.62, 2.42, 15.06], [-0.0, 5.13, 15.89], [-0.0, 9.82, 15.93], [1.81, 3.72, 16.19], [1.81, 1.3, 16.24], [-0.0, 7.48, 16.26], [1.81, 8.95, 17.54], [1.81, 6.21, 17.28], [-0.0, 2.82, 17.36], [1.81, 6.12, 31.9], [-0.0, 4.0, 31.16], [1.81, 4.97, 29.16], [1.81, 2.14, 28.63], [-0.0, 4.27, 26.99], [1.81, 6.43, 26.4], [1.81, 2.33, 24.41], [1.81, 4.99, 23.88], [3.62, 5.89, 21.88], [3.62, 3.01, 21.32], [1.81, 5.15, 19.76], [1.81, 2.34, 19.05], [0.0, 1.14, 31.9], [1.81, 8.98, 31.16], [-0.0, 9.95, 29.16], [3.62, 7.12, 28.63], [1.81, 9.25, 26.99], [-0.0, 1.45, 26.4], [3.62, 7.31, 24.41], [3.62, 9.97, 23.88], [1.81, 0.89, 21.89], [1.81, 8.02, 21.35], [-0.0, 0.21, 19.71], [3.62, 7.4, 19.15]], "largest_force_eV_per_A": 0.034}, "notes_on_the_results": {"warnings": ["TaSb₂ has few states at its Fermi level, which its faces, strain or doping can therefore move, and it's calculated without spin–orbit coupling."]}, "run_times": ["structure search with the learned potential PET-MAD and D3 (60 atoms): 240 s on 16 vCPUs (AMD EPYC).", "r²SCAN+rVV10 relaxation of a slab in our DFT code, 7 runs (24 to 60 atoms): 54 to 202 s each on 16 vCPUs (AMD EPYC, Intel Xeon).", "r²SCAN+rVV10 single point of a slab in our DFT code, 7 runs (24 to 60 atoms): 46 to 399 s each on 16 vCPUs (AMD EPYC, Intel Xeon)."]}